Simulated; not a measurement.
{"formula": "CoO2", "space_group": "C2/m", "property": "orbital make-up of the electronic states", "method": {"name": "r²SCAN+U+rVV10 (U = 2.3 eV on Co), with Löwdin's projections of the states", "program": "our DFT code", "known_error": "In our tests on eleven compounds of Cr to Ni, VASP's U, which acts on other orbitals than our DFT code's, gave the d states 1 to 9 points more of the valence edge, in one made the lowest empty state another band's, and moved the d states' centre up by up to 0.4 eV and the anion's p down by up to 0.6 in the five where those were compared, while another choice of orbitals often changes a share by 10 to 60% of itself."}, "notes": ["Our DFT code projects the states on free atoms' orbitals, made orthogonal by Löwdin's method, and our own script averages over energy, so counts and shares are approximate.", "A shell's centre is the mean energy of the middle 80% of its filled states, over all its element's atoms, and its marks are the means around their 10% and 90% points. Its count includes its share of the bonds, so a formally empty shell has one too.", "What a shell has below the lowest energy that is counted, as in the 2s bands of N, O and F, is left out, so its count can be short.", "Energies are from the valence-band top, and states are counted down to −12 eV. A shell may have gaps between its marks, so its centre is a mean and needn't be a level. Weight in a distant band can pull a mark far out, and the centre too.", "The U lowers the filled states of the shell that it acts on and raises the empty ones, so these figures depend on its size.", "The shares of the highest filled and the lowest empty state are means over any states that are degenerate with them. Those within 0.3 eV can differ, since a flatter band nearby can outweigh that state.", "The rest of the states lies in shells that aren't named, such as most elements' outer s, or in no orbital, as between the atoms. Most metals' empty p shells aren't projected on, so their neighbours' counts and shares take in part of that weight.", "The remaining notes are on the crystal's structure and ground state.", "In our tests on oxides, the gap in r²SCAN with a U missed measured ones by 0.5 eV on average, and was about as often too wide as too narrow.", "r²SCAN+U+rVV10 can choose the wrong magnetic order, or give one to a crystal that really has none."], "caution": "The crystal's structure or ground state is in some doubt; see the notes after the results.", "values": {"filled_shells": {"Co 3d": {"electrons_per_atom": 6.9, "centre_eV": -3.56, "lower_mark_eV": -6.0, "upper_mark_eV": -1.0}, "O 2p": {"electrons_per_atom": 4.8, "centre_eV": -3.03, "lower_mark_eV": -5.9, "upper_mark_eV": -0.6}}, "shares_within_0.3_eV_of_the_valence_band_top_percent": {"O 2p": 81, "Co 3d": 18, "the rest": 1}, "shares_within_0.3_eV_of_the_conduction_band_bottom_percent": {"Co 3d": 86, "O 2p": 12, "the rest": 2}, "shares_of_the_highest_filled_state_percent": {"O 2p": 93, "Co 3d": 7, "the rest": 1}, "shares_of_the_lowest_empty_state_percent": {"Co 3d": 92, "O 2p": 6, "the rest": 2}}, "structure": {"cell": {"a": 4.895, "b": 2.783, "c": 5.425, "beta": 126.36}, "sites": [["Co", "2a", 0, 0, 0], ["O", "4i", 0.4726, 0, 0.2129]], "relaxed_in": "r²SCAN+U+rVV10 (U = 2.3 eV on Co)", "starting_structure": "a calculated one from the Materials Project"}, "ground_state": {"method": "r²SCAN+U+rVV10", "program": "our DFT code", "energy_above_hull_meV_per_atom": 200, "magnetic_order": "antiferromagnetic"}, "notes_on_the_results": {"notes": ["The remaining notes are on the crystal's structure and ground state.", "The crystal's relaxation moved far from the starting structure.", "The crystal's structure is within 0.1 Å of space group R-3m.", "Another structure of this formula, one from our own calculations in space group Pnnm, lies 85 meV per atom below the crystal.", "Another structure of this formula, in space group C2/m, lies 52 meV per atom below the crystal.", "The electrons with a U may settle in several states, and this is the lowest that a search found in this cell."]}, "run_times": {"this_property": ["Our DFT code, r²SCAN+U+rVV10 single point with density of states (6 atoms, 500 k-points, 5,292-point k-mesh for the density of states, spin-polarised): 18 s on 16 vCPUs (AMD EPYC)."]}}